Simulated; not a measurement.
{"formula": "Y2MgRu2", "space_group": "P4/mbm", "property": "magnetic ground state among collinear orders", "method": {"name": "r²SCAN", "program": "dft", "known_error": "On metals with no moment on V to Ni or in an f shell in our tests, it told rightly whether a magnet has a net moment or is an antiferromagnet in 4 of 7, gave moments to 7 of 18 that have no magnetic order, and made weak magnets' moments several times too large. Its competing phases and elements may have used any of our builds. Put on one zero, their energies agreed within 0.13 meV per atom in nine of ten, but about one magnetic run in fifty ended in another state."}, "notes": ["The moments are spins alone, and a site's is that within a sphere whose radius is about 0.4 of its atom's shortest bond."], "caution": "Some of these results are doubtful; see the notes after them.", "structure": {"cell": {"a": 7.103, "c": 4.18}, "sites": [["Y", "4g", 0.1751, 0.6751, 0], ["Mg", "2b", 0, 0, 0.5], ["Ru", "4h", 0.3747, 0.8747, 0.5]], "relaxed_in": "r²SCAN", "starting_structure": "a calculated one from the Alexandria database"}, "values": {"magnetic_order": "ferromagnetic", "kind_of_order_is_decided_in_this_method": false, "net_moment_μB_per_formula_unit": 0.29, "magnetisation_T": 0.032, "site_moments_μB": {"Ru": 0.19}, "spin_polarisation_at_fermi_level_percent": -40, "list_of_orders": [{"order": "parallel spins", "energy_meV_per_magnetic_atom": 0}, {"order": "spins opposed in all of the Ru–Ru pairs at 4.18 Å", "energy_meV_per_magnetic_atom": 0.4}, {"order": "no moments", "energy_meV_per_magnetic_atom": 2.0}]}, "ground_state": {"method": "r²SCAN", "program": "dft", "energy_above_hull_meV_per_atom": 68}, "notes_on_the_results": {"notes": ["By their coarse meshes of k-points, the list's energies can be several meV off.", "The polarisation is averaged over about 0.1 eV, and is negative since it favours the minority spin.", "Another structure of this formula, one from Alexandria in space group Immm, lies 47 meV per atom below the crystal.", "The magnetic order is undecided, since the lowest states are too close to rank with confidence. The values are for one of them. DFT often gives a metal weak moments that the real one lacks, so this one's may not be real.", "No state is clearly lower than this one, of those found from 12 collinear starts. The list's distances and energies, per Ru, are from rougher runs with fewer k-points, on the structure relaxed from parallel spins. With the full k-points, and relaxed only where that promised a gain, the best other state lies 0.4 meV per Ru higher. One rougher run, whose opposed spins are slight within the atomic spheres, ended 0.8 meV per Ru above parallel spins, and isn't counted among the other states."]}}